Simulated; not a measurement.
{"material": "amorphous Al₀.₉Nb₀.₁O₁.₆ on GaN", "family": "amorphous insulators on GaN and silicon carbide", "design": {"channel": "GaN", "host": "Al", "guest": "Nb", "share": 0.1, "nitrogen": 0}, "what": "one cell of amorphous Al₀.₉Nb₀.₁O₁.₆", "formula": "Al41Nb5O74", "method": "Quenched from the melt with the learned potential PET-MAD, which also gave the vibrations, and relaxed with its cell in r²SCAN (our DFT code). The gap with vibrations is from one snapshot, so its difference from the gap at rest is noisy. A gap is at Γ. It passes over one filled level for every 20 anions, and up to as many empty ones that are spread over fewer than ten atoms. The number of empty levels that are passed over is 4 in r²SCAN, 4 in HSE06, and in dielectric-dependent PBE0 4 at rest and 3 in the snapshot. So those four gaps may not all end on the same level. With 3 empty levels passed over in each, and the same filled ones, the gaps would be 4.07, 5.27, 7.00 and 7.07 eV. Our DFT code is version 0.2.0, and VASP is version 6.6.1, in our patched build r10. PET-MAD gives forces in two ways, as the gradient of its energy and by a quicker direct prediction, which needn't agree with it. This cell was quenched with the gradient, and the glasses in the method's own check against measurements with the direct forces. The optical permittivity is from r²SCAN in VASP.", "check_against_measurements": {"summary": "Barriers for holes were compared with 18 photoemission values from three groups, mostly of simple oxides on GaN. A change of insulator within one group's values was 0.63 eV off, against 1.03 eV for predicting no change, but among the metal oxides alone it was hardly better than predicting no change. Barriers for electrons failed the same check (1.6 eV off, no better than no change), and oxynitrides, the interface's own dipole and the other properties are unchecked.", "properties": {"barrier for holes": {"bar": "missed, with an error in a change of 0.63 eV, where 0.5 was allowed and predicting no change gives 1.03", "least_change_taken_as_resolved": "0.65 eV"}}, "failed": {"barrier for electrons": "an error in a change of 1.63 eV, against a bar of 0.50 and 1.60 for predicting no change"}}, "known_limit": "Against 12 measured cases on GaN and SiC, ten of this method's conduction edges were within about 0.8 eV, as often high as low. MgO's was about 3 eV too low, and that of an oxide of Al and Ti 1.5 eV too high. So a change in the barrier for electrons between insulators was no better than predicting none.", "caveats": ["By our own rule, a cell is partly crystallised if its cations' strongest Bragg peak is over half a perfect crystal's. Glassy ones have 0.15 to 0.4 of it, and some lie between.", "The hybrid's gaps of these glasses can miss those of real films by about 2 eV either way. Silica's is 9.9 eV against a measured 8.9 (Afanas'ev and Stesmans, 2000), and MgO's barriers on GaN are 2.3 eV for holes and 0.1 for electrons, against a measured 1.2 and 2.8 (Supardan and colleagues, 2019)."], "quench_ps": 14.1, "partly_crystallised": false, "density_g_cm3": 3.203, "optical_permittivity_zz": 2.908, "gap_ev": {"r2scan": 4.281, "hse06": 5.464, "dielectric_dependent_pbe0": 7.187, "dielectric_dependent_pbe0_with_vibrations": 7.068}, "cations": {"Al": {"anions_around": 4.366, "median_bond_angstrom": 1.803}, "Nb": {"anions_around": 5.4, "median_bond_angstrom": 1.956}}, "largest_force_left_ev_angstrom": 0.05, "structure_from_learned_potential": {"lattice_angstrom": [[11.286, 0.0, 0.0], [0.0, 11.286, 0.0], [0.0, 0.0, 11.286]], "sites_fractional": [["O", 0.5175, 0.102, 0.8291], ["Al", 0.4628, 0.7191, 0.6677], ["O", 0.1415, 0.3177, 0.328], ["O", 0.5178, 0.3259, 0.7135], ["Al", 0.0426, 0.1383, 0.9948], ["O", 0.2086, 0.4881, 0.7795], ["Al", 0.4318, 0.245, 0.8349], ["O", 0.915, 0.1461, 0.9057], ["O", 0.7651, 0.8396, 0.3907], ["Al", 0.9086, 0.2252, 0.7616], ["O", 0.0845, 0.452, 0.1278], ["O", 0.5247, 0.8956, 0.9766], ["O", 0.6801, 0.3943, 0.5498], ["Nb", 0.6065, 0.1451, 0.3941], ["O", 0.2298, 0.1172, 0.1848], ["O", 0.297, 0.8611, 0.936], ["O", 0.7899, 0.8462, 0.0487], ["O", 0.2799, 0.5805, 0.0195], ["Al", 0.7495, 0.4329, 0.9586], ["Al", 0.8186, 0.8601, 0.8934], ["O", 0.0458, 0.3162, 0.7644], ["O", 0.6673, 0.0688, 0.0246], ["O", 0.9984, 0.1183, 0.3615], ["O", 0.7103, 0.4722, 0.808], ["O", 0.0966, 0.4971, 0.5709], ["Al", 0.435, 0.8182, 0.8795], ["Al", 0.8269, 0.3332, 0.5077], ["O", 0.8918, 0.5852, 0.2041], ["Al", 0.4053, 0.9459, 0.477], ["Al", 0.6044, 0.3492, 0.1712], ["O", 0.9847, 0.7286, 0.4274], ["Al", 0.5073, 0.0575, 0.9951], ["O", 0.5367, 0.0005, 0.4036], ["Al", 0.3682, 0.4483, 0.0412], ["Al", 0.8251, 0.4725, 0.2855], ["O", 0.4952, 0.8634, 0.7429], ["O", 0.8885, 0.4567, 0.4261], ["Al", 0.2018, 0.3263, 0.8309], ["O", 0.849, 0.3511, 0.6689], ["Al", 0.3007, 0.6825, 0.1503], ["O", 0.2966, 0.3532, 0.1439], ["O", 0.319, 0.5634, 0.2618], ["O", 0.3452, 0.6135, 0.6012], ["Al", 0.7303, 0.6158, 0.7408], ["O", 0.7094, 0.6346, 0.4325], ["Al", 0.2828, 0.2158, 0.0697], ["O", 0.0131, 0.1963, 0.1387], ["Al", 0.3162, 0.9878, 0.2271], ["O", 0.2923, 0.2132, 0.7609], ["Al", 0.7502, 0.1203, 0.9047], ["Al", 0.2041, 0.442, 0.2434], ["O", 0.973, 0.8571, 0.8603], ["O", 0.3257, 0.8353, 0.1825], ["O", 0.4124, 0.1855, 0.9911], ["O", 0.8076, 0.7155, 0.8346], ["Al", 0.8064, 0.6808, 0.0923], ["Al", 0.1127, 0.1761, 0.2703], ["O", 0.2994, 0.9836, 0.3763], ["O", 0.1021, 0.9982, 0.0034], ["O", 0.1618, 0.2381, 0.9636], ["O", 0.6527, 0.044, 0.6116], ["O", 0.8958, 0.393, 0.9826], ["Al", 0.5821, 0.6033, 0.1085], ["Nb", 0.9761, 0.4702, 0.6869], ["O", 0.9861, 0.2928, 0.5133], ["O", 0.5028, 0.705, 0.3345], ["O", 0.6706, 0.4413, 0.293], ["Al", 0.258, 0.6146, 0.8656], ["O", 0.4641, 0.7002, 0.086], ["O", 0.776, 0.2088, 0.4211], ["Al", 0.5272, 0.0125, 0.6994], ["Al", 0.6479, 0.7649, 0.3176], ["Al", 0.0511, 0.4102, 0.4311], ["O", 0.951, 0.6738, 0.0194], ["O", 0.5066, 0.4654, 0.1144], ["O", 0.1081, 0.5271, 0.3461], ["O", 0.7639, 0.9841, 0.8187], ["O", 0.5718, 0.2196, 0.251], ["O", 0.1367, 0.7147, 0.8535], ["O", 0.3952, 0.0333, 0.6109], ["Al", 0.2585, 0.0952, 0.6619], ["Al", 0.2478, 0.4955, 0.6272], ["O", 0.1852, 0.9876, 0.7547], ["Al", 0.0165, 0.1408, 0.5226], ["Al", 0.7178, 0.9641, 0.136], ["O", 0.2397, 0.7261, 0.4137], ["O", 0.5101, 0.2351, 0.484], ["O", 0.3927, 0.6798, 0.8165], ["Nb", 0.1469, 0.8979, 0.8811], ["O", 0.4408, 0.0168, 0.1374], ["O", 0.6724, 0.324, 0.0363], ["O", 0.1333, 0.695, 0.1899], ["O", 0.981, 0.5482, 0.8223], ["O", 0.8421, 0.8583, 0.6141], ["O", 0.4332, 0.7962, 0.5259], ["O", 0.9093, 0.1088, 0.6434], ["O", 0.6026, 0.6526, 0.6684], ["Al", 0.0293, 0.5974, 0.1276], ["Al", 0.4776, 0.8575, 0.1261], ["Al", 0.1098, 0.6821, 0.3474], ["Al", 0.9671, 0.3483, 0.1071], ["O", 0.7092, 0.5756, 0.0159], ["O", 0.6097, 0.8796, 0.2102], ["O", 0.8717, 0.3298, 0.2322], ["O", 0.6882, 0.6734, 0.1992], ["O", 0.1585, 0.1147, 0.553], ["O", 0.3535, 0.3763, 0.9039], ["O", 0.7418, 0.2295, 0.7963], ["Al", 0.4558, 0.3585, 0.564], ["Al", 0.9751, 0.697, 0.868], ["O", 0.4807, 0.4898, 0.4646], ["O", 0.7835, 0.0617, 0.2328], ["Al", 0.8659, 0.1745, 0.2884], ["Al", 0.6761, 0.3512, 0.7123], ["Al", 0.6327, 0.4999, 0.4404], ["Al", 0.7915, 0.9995, 0.6605], ["Nb", 0.8383, 0.7405, 0.498], ["Nb", 0.3819, 0.647, 0.4264], ["O", 0.8548, 0.5935, 0.6337], ["O", 0.3048, 0.3692, 0.5716]]}, "structure_after_r2scan": {"lattice_angstrom": [[11.29, -0.092, -0.084], [-0.092, 11.193, 0.225], [-0.084, 0.225, 11.307]], "sites_fractional": [["O", 0.5148, 0.109, 0.8289], ["Al", 0.4645, 0.7196, 0.6754], ["O", 0.144, 0.317, 0.3297], ["O", 0.5165, 0.3346, 0.7125], ["Al", 0.044, 0.1328, 0.999], ["O", 0.1941, 0.4892, 0.7737], ["Al", 0.4317, 0.2526, 0.8338], ["O", 0.916, 0.1403, 0.9061], ["O", 0.772, 0.8404, 0.3796], ["Al", 0.9091, 0.223, 0.7609], ["O", 0.082, 0.4538, 0.1251], ["O", 0.5116, 0.9096, 0.9776], ["O", 0.6838, 0.3856, 0.5462], ["Nb", 0.599, 0.1502, 0.4154], ["O", 0.2302, 0.115, 0.1894], ["O", 0.2889, 0.8276, 0.9558], ["O", 0.7901, 0.8458, 0.0442], ["O", 0.2743, 0.5798, 0.0182], ["Al", 0.7464, 0.4345, 0.9583], ["Al", 0.8212, 0.8592, 0.8904], ["O", 0.047, 0.3128, 0.7652], ["O", 0.6688, 0.0714, 0.022], ["O", 0.0001, 0.1172, 0.3665], ["O", 0.712, 0.4711, 0.8047], ["O", 0.0951, 0.5044, 0.5645], ["Al", 0.4353, 0.8011, 0.8993], ["Al", 0.8322, 0.3278, 0.5093], ["O", 0.8899, 0.5856, 0.2019], ["Al", 0.4028, 0.9471, 0.4833], ["Al", 0.6012, 0.3518, 0.175], ["O", 0.9899, 0.7314, 0.4236], ["Al", 0.5075, 0.0667, 0.996], ["O", 0.5332, 0.0028, 0.4064], ["Al", 0.3654, 0.4499, 0.0381], ["Al", 0.8273, 0.4666, 0.2831], ["O", 0.4947, 0.8584, 0.7574], ["O", 0.8897, 0.4537, 0.4239], ["Al", 0.2016, 0.3241, 0.8307], ["O", 0.8552, 0.3551, 0.6684], ["Al", 0.2944, 0.6871, 0.1423], ["O", 0.2939, 0.3523, 0.1418], ["O", 0.3177, 0.5663, 0.2566], ["O", 0.3513, 0.6109, 0.6026], ["Al", 0.7343, 0.617, 0.735], ["O", 0.7109, 0.6364, 0.4299], ["Al", 0.2846, 0.2134, 0.0722], ["O", 0.02, 0.1975, 0.1379], ["Al", 0.319, 0.9865, 0.2327], ["O", 0.2933, 0.2177, 0.759], ["Al", 0.7523, 0.1146, 0.9004], ["Al", 0.2047, 0.4427, 0.2401], ["O", 0.9747, 0.8609, 0.8589], ["O", 0.3345, 0.8326, 0.1906], ["O", 0.4142, 0.1945, 0.9914], ["O", 0.8089, 0.718, 0.8278], ["Al", 0.8056, 0.6807, 0.0898], ["Al", 0.1146, 0.1747, 0.2728], ["O", 0.2957, 0.9798, 0.3807], ["O", 0.1037, 0.9913, 0.011], ["O", 0.1654, 0.2321, 0.9624], ["O", 0.6462, 0.048, 0.6115], ["O", 0.8902, 0.3885, 0.9829], ["Al", 0.5808, 0.6072, 0.0977], ["Nb", 0.984, 0.4715, 0.6902], ["O", 0.9911, 0.2902, 0.5158], ["O", 0.5041, 0.7126, 0.3352], ["O", 0.6723, 0.4416, 0.293], ["Al", 0.2506, 0.6137, 0.8633], ["O", 0.4672, 0.709, 0.0638], ["O", 0.7771, 0.2009, 0.4249], ["Al", 0.525, 0.0103, 0.7094], ["Al", 0.6532, 0.7612, 0.3135], ["Al", 0.0534, 0.4103, 0.4301], ["O", 0.9493, 0.6744, 0.0149], ["O", 0.5026, 0.4697, 0.1144], ["O", 0.1053, 0.5279, 0.3372], ["O", 0.7592, 0.9815, 0.8141], ["O", 0.5761, 0.2225, 0.2655], ["O", 0.1303, 0.7123, 0.8423], ["O", 0.3947, 0.03, 0.6166], ["Al", 0.2627, 0.0938, 0.6686], ["Al", 0.2442, 0.4995, 0.6243], ["O", 0.204, 0.9857, 0.7736], ["Al", 0.0178, 0.1372, 0.5258], ["Al", 0.7249, 0.9644, 0.1324], ["O", 0.2413, 0.721, 0.4131], ["O", 0.4925, 0.2346, 0.4931], ["O", 0.3894, 0.6719, 0.8177], ["Nb", 0.1487, 0.8912, 0.8923], ["O", 0.4404, 0.0241, 0.1418], ["O", 0.6643, 0.3299, 0.0404], ["O", 0.1317, 0.702, 0.1837], ["O", 0.971, 0.5456, 0.8238], ["O", 0.8399, 0.863, 0.6052], ["O", 0.4356, 0.7974, 0.5304], ["O", 0.9062, 0.1096, 0.644], ["O", 0.604, 0.6557, 0.668], ["Al", 0.0276, 0.5993, 0.1272], ["Al", 0.479, 0.8651, 0.1281], ["Al", 0.1109, 0.6837, 0.343], ["Al", 0.9664, 0.3457, 0.1067], ["O", 0.7076, 0.5791, 0.0092], ["O", 0.6141, 0.882, 0.2071], ["O", 0.8739, 0.3256, 0.2333], ["O", 0.6843, 0.6729, 0.1929], ["O", 0.1562, 0.1038, 0.564], ["O", 0.35, 0.3849, 0.8983], ["O", 0.7426, 0.2275, 0.7919], ["Al", 0.4479, 0.3627, 0.5649], ["Al", 0.9716, 0.6968, 0.8621], ["O", 0.4847, 0.4912, 0.4643], ["O", 0.807, 0.0561, 0.2175], ["Al", 0.8647, 0.1691, 0.2933], ["Al", 0.6768, 0.3525, 0.7099], ["Al", 0.6368, 0.4979, 0.4376], ["Al", 0.7872, 0.9991, 0.6562], ["Nb", 0.844, 0.7431, 0.4936], ["Nb", 0.3863, 0.6504, 0.4286], ["O", 0.8577, 0.5988, 0.6288], ["O", 0.297, 0.3747, 0.5671]]}, "run_times": ["r²SCAN and HSE06 on the channel's crystal in our DFT code (4 atoms): 11 s on 16 vCPUs (Intel Xeon).", "melt and quench of the insulator on the channel with PET-MAD, 10 runs (302 atoms): 1,630 to 3,047 s each on 16 vCPUs (AMD EPYC).", "r²SCAN relaxation of the stack in our DFT code, 10 runs (392 atoms): 337 to 1,024 s each on 16 vCPUs (AMD EPYC, Intel Xeon).", "melt, quench and vibrations of the glass with PET-MAD, on its energy's gradient, 6 runs (120 atoms): 4,209 to 6,207 s each on 4 vCPUs (AMD EPYC).", "r²SCAN relaxation of the glass in our DFT code, 6 runs (120 atoms): 85 to 287 s each on 16 vCPUs (AMD EPYC, Intel Xeon).", "levels of the glass in our DFT code, once with HSE06 and twice with dielectric-dependent PBE0, 6 runs (120 atoms): 135 to 245 s each on 16 vCPUs (AMD EPYC)."]}